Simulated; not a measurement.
{"formula": "MnPd9In2", "space_group": "P4/mmm", "property": "relaxed structure and formation energy", "method": {"name": "r²SCAN", "program": "dft", "known_error": "On magnetic metals in our tests, it missed measured formation enthalpies by 0.08 eV per atom and volumes by 2% on average. Its competing phases and elements may have used any of our builds. Put on one zero, their energies agreed within 0.13 meV per atom in nine of ten, but about one magnetic run in fifty ended in another state."}, "notes": ["A learned potential took the relaxation's first steps, and DFT finished it. No distortion of lower symmetry was looked for, except any that an order of spins or orbitals brings, so the crystal may be unstable against one.", "The hull is built from a list of measured and predicted phases of these elements, in the same method. Most of those were relaxed by a learned potential and then loosely by DFT, which in a few left the potential's cell as it was.", "In our tests the cohesive energies of 22 transition metals missed by 0.4 eV per atom on average, and a compound carries its elements' errors in proportion.", "The states at the Fermi level are averaged over about 0.1 eV.", "A label such as Pd1 counts that element's sites, in the structure's order.", "The formation energy is relative to antiferromagnetic δ-Mn (lower in r²SCAN than its usual form), fcc Pd (ferromagnetic in r²SCAN, unlike the real metal; the moments lower that metal by about 10 meV per Pd atom) and tetragonal In.", "Our list of phases has no other structure of this formula, so none was compared.", "r²SCAN can give a metal moments that are too large, or that the real one lacks, and can choose the wrong order."], "values": {"formation_energy_eV_per_atom": -0.434, "energy_above_hull_meV_per_atom": 22, "cohesive_energy_eV_per_atom": 4.18, "band_gap_eV": 0.0, "states_at_fermi_level_per_eV_per_atom": 0.66, "unenhanced_sommerfeld_coefficient_mJ_per_K2_per_mol_of_atoms": 1.55, "density_g_per_cm3": 11.03, "volume_Å3_per_atom": 15.59, "magnetic_order": "antiferromagnetic", "kind_of_order_is_decided_in_this_method": true, "net_moment_μB_per_formula_unit": 0.0, "dimensions_of_bonding": 3, "is_polar": false, "nearest_neighbours_Å": {"Mn–Pd": 2.75, "Pd–Pd": 2.75, "Pd–In": 2.81}, "neighbours": {"Mn": "12 Pd (8 at 2.75 and 4 at 2.81 Å) [cuboctahedron]", "Pd1": "8 Pd at 2.75 Å and 4 Mn at 2.81 Å [cuboctahedron]", "Pd2": "8 Pd (4 at 2.81 and 4 at 2.83 Å) and 4 In at 2.82 Å [cuboctahedron]", "Pd3": "4 In at 2.81 Å and 8 Pd (4 at 2.82 and 4 at 2.83 Å) [cuboctahedron]", "Pd4": "2 Mn at 2.75 Å, 8 Pd (2 at 2.75, 4 at 2.81 and 2 at 2.82 Å) and 2 In at 2.83 Å [cuboctahedron]", "In": "12 Pd (4 at 2.81, 4 at 2.82 and 4 at 2.83 Å) [cuboctahedron]"}, "shortest_distances_of_other_pairs_Å": {"Mn–In": 3.91, "Mn–Mn": 3.98, "In–In": 3.98}, "lowest_mixture_of_other_formulas": [{"formula": "Pd3In", "space_group": "I4/mmm", "share_of_atoms": 0.667, "formation_energy_eV_per_atom": -0.503, "structure_is_from": "the Materials Project"}, {"formula": "MnPd3", "space_group": "I4/mmm", "share_of_atoms": 0.333, "formation_energy_eV_per_atom": -0.364, "structure_is_from": "the Materials Project"}], "energy_above_that_mixture_meV_per_atom": 22}, "structure": {"cell": {"a": 3.978, "c": 11.819}, "sites": [["Mn", "1a", 0, 0, 0], ["Pd", "1c", 0.5, 0.5, 0], ["Pd", "2e", 0, 0.5, 0.5], ["Pd", "2h", 0.5, 0.5, 0.3291], ["Pd", "4i", 0, 0.5, 0.1602], ["In", "2g", 0, 0, 0.3308]], "relaxed_in": "r²SCAN", "before_relaxation": {"source": "a calculated one from the Alexandria database", "space_group": "P4/mmm", "cell": {"a": 4.004, "c": 11.959}, "sites": [["Mn", "1a", 0, 0, 0], ["Pd", "1c", 0.5, 0.5, 0], ["Pd", "2e", 0, 0.5, 0.5], ["Pd", "2h", 0.5, 0.5, 0.3287], ["Pd", "4i", 0, 0.5, 0.159], ["In", "2g", 0, 0, 0.3307]]}}, "notes_on_the_results": {"notes": ["The relaxed crystal is itself among the listed phases, one from Alexandria."]}, "run_times": {"relaxation_and_ground_state": ["The learned potential PET-OMat, first guess at the structure, which DFT may not use (12 atoms): 8 s on 4 vCPUs (AMD EPYC).", "r²SCAN single point, 5 runs (12 atoms, spin-polarised): from 17 s (50 k-points) to 26 s (256 k-points, light settings) on 4 vCPUs (AMD EPYC), summing to 1.8 min.", "r²SCAN single point, 9 runs (spin-polarised): from 15 s (24 atoms, 100 k-points, light settings) to 60 s (48 atoms, 64 k-points, light settings) on 16 vCPUs (AMD EPYC), summing to 4.3 min.", "r²SCAN relaxation, 4 runs (spin-polarised, 5 steps): from 15 s (12 atoms, 196 k-points) to 79 s (24 atoms, 324 k-points) on 16 vCPUs (AMD EPYC), summing to 2.5 min.", "r²SCAN single point with band energies (24 atoms, 324 k-points, bands at 77 k-points, spin-polarised): 88 s on 16 vCPUs (AMD EPYC).", "Together these used 2.3 vCPU-hours."]}}